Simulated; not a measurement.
{"formula": "CaHf(BO3)2", "space_group": "R-3", "property": "Bader charges", "method": {"name": "r²SCAN, with Bader's analysis of the density", "program": "our DFT code", "known_error": "In our tests on over 100 crystals, our DFT code's and VASP's mean charges of an element differed by 0.01 e in the median, and by about 0.3 e at most, in perchlorates, where our DFT code's match a calculation with all the electrons."}, "notes": ["A Bader charge is not an oxidation state: in a salt it's usually smaller, and in an alloy it also counts how the atoms share the space.", "Our own script averages the atoms' charges, and gives any maximum of the density on a bond between two like atoms of a non-metal or metalloid to those atoms.", "The values leave out spin–orbit coupling.", "The remaining notes are on the crystal's structure and ground state.", "The gap in r²SCAN is typically 20 to 30% too narrow, by our tests."], "structure": {"cell": {"a": 4.924, "c": 16.055}, "sites": [["Ca", "3a", 0, 0, 0], ["Hf", "3b", 0, 0, 0.5], ["B", "6c", 0, 0, 0.243], ["O", "18f", 0.0381, 0.4064, 0.9102]], "relaxed_in": "r²SCAN", "starting_structure": "a calculated one, made by putting other elements into a structure from the Materials Project or the Crystallography Open Database and relaxing it with the learned potential PET-OMat"}, "values": {"mean_charges_e": {"Ca": 1.67, "Hf": 2.8, "B": 2.42, "O": -1.55}, "mean_basin_volumes_Å3": {"Ca": 12.0, "Hf": 9.9, "B": 1.5, "O": 14.6}}, "ground_state": {"method": "r²SCAN", "program": "our DFT code", "energy_above_hull_meV_per_atom": 0, "magnetic_order": "none"}, "run_times": {"this_property": ["Our DFT code, r²SCAN single point with Bader charges (10 atoms, 432 k-points): 13 s on 4 vCPUs (AMD EPYC)."]}}